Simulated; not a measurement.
{"formula": "MgZrMn4", "space_group": "F-43m", "property": "electric field gradients and quadrupole couplings", "method": {"name": "r²SCAN", "program": "dft", "known_error": "In our tests on 74 crystals, none a known magnet or with a U, 83 quadrupole couplings lay typically 10% from the measured ones, but small ones can be far off, and in four salts with nearly degenerate d orbitals Fe's Mössbauer splittings were mostly 1.6 to 3 times too large."}, "notes": ["The gradients are for atoms at rest. Vzz is the tensor's principal value of largest size. A coupling is the size of eQVzz/h, for the isotope's tabulated quadrupole moment Q (Stone, IAEA, INDC(NDS)-0833, 2021).", "The gradients are those of the magnetic state, whose order, uneven filling of the orbitals or slight distortion can give a site a gradient or an asymmetry that the structure's symmetry forbids. Where it makes a site's atoms differ, the largest is given. An NQR line leaves out the hyperfine field of that order, which would split it.", "The remaining notes are on the crystal's structure and ground state.", "r²SCAN can give a metal moments that are too large, or that the real one lacks, and can choose the wrong order.", "r²SCAN's large moments on Mn made several metals' volumes over 5% too large in our tests."], "caution": "Some of these results are doubtful; see the notes after them.", "values": {"sites": {"Mg": {"Vzz_1e21_V_per_m2": -0.05, "asymmetry": 0.0, "isotope": "25Mg", "quadrupole_coupling_size_MHz": 0.223, "highest_NQR_line_MHz": 0.067}, "Zr": {"Vzz_1e21_V_per_m2": -2.74, "asymmetry": 0.0, "isotope": "91Zr", "quadrupole_coupling_size_MHz": 11.7, "highest_NQR_line_MHz": 3.5}, "Mn": {"Vzz_1e21_V_per_m2": -3.11, "asymmetry": 0.72, "Vzz_axis": "at 28° to its shortest bond (to Mn)", "isotope": "55Mn", "quadrupole_coupling_size_MHz": 24.8, "highest_NQR_line_MHz": 6.89}}}, "structure": {"cell": {"a": 7.346}, "sites": [["Mg", "4a", 0, 0, 0], ["Zr", "4c", 0.25, 0.25, 0.25], ["Mn", "16e", 0.6248, 0.6248, 0.6248]], "relaxed_in": "r²SCAN", "starting_structure": "a calculated one from the Alexandria database"}, "ground_state": {"method": "r²SCAN", "program": "dft", "energy_above_hull_meV_per_atom": 71, "magnetic_order": "antiferromagnetic"}, "notes_on_the_results": {"notes": ["By Löwdin's projections, Mn's d orbitals hold 5.73 electrons, and dxy + dx²−y² − (dxz + dyz)/2 − dz² is −0.05, with z along the axis of Vzz. These counts move charge from anions to cations, so they compare only between sites with like neighbours, and to about 0.03 electron. A positive imbalance makes Vzz more positive, but uneven p orbitals, which aren't counted, often outweigh it.", "At Mg and Zr, a coarser mesh of k-points may change the gradient by up to a quarter, or by 0.04 × 10²¹ V/m² where it is small.", "The remaining notes are on the crystal's structure and ground state.", "In its magnetic order, a distortion strains the crystal by up to 0.5% and shifts atoms by up to 0.03 Å, which is averaged out in the structure that is given."]}, "run_times": {"this_property": ["r²SCAN single point with electric field gradients, 2 runs (12 atoms, spin-polarised): 24 s (490 k-points) and 50 s (864 k-points) on 16 vCPUs (AMD EPYC).", "r²SCAN single point (12 atoms, 490 k-points, spin-polarised): 29 s on 16 vCPUs (AMD EPYC).", "Together these used 27 vCPU-minutes."]}}